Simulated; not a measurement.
{"conductor": "RuAl (CsCl type)", "boundary": "Σ3 (112)[1-10] symmetric tilt boundary", "disorientation_deg": 60.0, "guest": "Mo in place of Ru", "series": ["The resistance that guests add to the Σ3 (112)[1-10] symmetric tilt boundary of RuAl (CsCl type)", "The resistance that Mo adds to conductors' grain boundaries"], "method": "Landauer transmission at zero bias between two semi-infinite perfect crystals, from plane-wave PAW DFT in our DFT code, in r²SCAN, PBEsol and LAK (the meta-GGA of Lebeda, Aschebrock and Kümmel), all on one structure. The junction's potential comes from a slab of 78 atoms, with about 15 Å or more of each crystal, k-points that span 38 Å or more, a Gaussian smearing of 0.1 eV and no search for lower electronic states. Each crystal's potential comes from a bulk run of its own. The plane waves fade out smoothly around 450 eV in r²SCAN, 360 eV in PBEsol and 570 eV in LAK. The conductance per area, G, is averaged over the electrons' energies at 300 K, with the atoms at rest, and is summed over 806 inequivalent k-points in r²SCAN, which the program refined. With G₁ and G₂ the perfect crystals' ballistic conductances, the specific resistance is 1/G − (1/G₁ + 1/G₂)/2, a formula that takes the arriving electrons' directions to be randomised. 1 fΩ m² is 10⁻¹⁵ Ω m². Those sizes and methods are of the cell with 4.59 guests per nm². The clean boundary has the same cutoffs, in its own repeat.", "structure_found_by": "The clean boundary is flat, ordered and at 0 K. 1,492 trials on interatomic potentials, ranked by the learned potential PET-MAD, proposed its forms, at the crystal's own composition. r²SCAN relaxed the best in a periodic bicrystal, whose boundaries are about 14 Å apart, and this is the lowest that ended soundly, or the simplest that ties with it. It was then set between two perfect crystals at r²SCAN's lattice, which were held at the offset of that bicrystal's grains, and r²SCAN relaxed the 18 Å between them again, in a slab with about 7 Å or more of each. At 1.15 guests per nm², a learned potential proposed the guest's sites, r²SCAN relaxed 3 of them, and the lowest sound one was taken. Each denser cell starts from that site in a smaller repeat, with no new search, so it needn't be the lowest form at its coverage, and whether it would form wasn't calculated. Every cell was relaxed as a bicrystal with guests at one of its two boundaries, whose grains could part and slide, and then between perfect crystals as the clean one was. The guests are an ordered array, and not a random one. The dilute guest had no moment over 0.1 μB, so no cell has spin.", "tests": "On 15 ordered grain boundaries in 11 conductors, 25 Å of each crystal in the slab changed the resistance by at most 0.5%. Relaxing a region about 10 Å thicker around each of those boundaries changed its resistance by at most 2%. As a second code, SIESTA with TBtrans repeated 200 of our smaller ordered boundaries in PBEsol, on the same structures and by the same formula. Of those, 95 had a guest, and 183 were drawn at random. It gave no result on 2 more. Our DFT code's whole resistance differed from SIESTA's by a median 1.3%, and by at most 20%. In seven null tests, in which the guest was the host's own atom in a shaken supercell, the resistance came within 1.5% of the clean boundary's, and our margin for a real change is twice that. Without the refined run, what the guests add in the main method moved by a median 0.2% of the clean boundary's resistance, and by at most 3%, in 51 cells of 19 cases. A null test at copper's coherent twin was then 3.6% off, so without that run the margin is 7% at a boundary that reflects under a tenth.", "lab_check": "We found no usable measurement of what a known amount of an impurity adds to a boundary's resistance. On elemental metals' clean boundaries this method missed its lab check, as in earlier studies, since real polycrystals resisted up to several times as much.", "the_dilute_site": {"about": "In r²SCAN, PBEsol and RPBE, on r²SCAN's structures, scaled to each method's lattice, at a fixed length and at 0 K. A negative energy favours the boundary over the guest's lowest such site in the bulk. In 20 tests, twice the area moved such an energy by about 0.04 eV on average (3 to 6% of the mean size), and by 0.2 eV at most. The lab check above isn't of these energies.", "sort": "in place of Ru", "distance_from_the_boundary's_plane_A": 1.09, "segregation_energy_eV": {"r²SCAN": -0.69, "PBEsol": -0.69, "RPBE": -0.63}}, "by_coverage": [{"guests_per_nm2": 1.15, "guests'_spacing_along_their_rows_and_between_those_A": [9.9, 8.8], "doubts": ["Some of these results are doubtful; see the notes after them."], "results": {"r²SCAN": {"specific_resistance_fOhm_m2": 0.807, "conductance_per_fOhm_m2": 0.6484, "perfect_crystal's_ballistic_conductance_per_fOhm_m2": 1.36, "percent_of_channels_reflected": 52.4, "program's_estimate_of_the_k_sum's_error_in_the_conductance_percent": 0.8}, "PBEsol": {"specific_resistance_fOhm_m2": 0.772, "conductance_per_fOhm_m2": 0.6648, "perfect_crystal's_ballistic_conductance_per_fOhm_m2": 1.37, "percent_of_channels_reflected": 51.3, "program's_estimate_of_the_k_sum's_error_in_the_conductance_percent": 0.9}, "LAK": {"specific_resistance_fOhm_m2": 0.849, "conductance_per_fOhm_m2": 0.632, "perfect_crystal's_ballistic_conductance_per_fOhm_m2": 1.36, "percent_of_channels_reflected": 53.7, "program's_estimate_of_the_k_sum's_error_in_the_conductance_percent": 0.7}}, "clean_boundary's_specific_resistance_fOhm_m2": {"r²SCAN": 0.655, "PBEsol": 0.622, "LAK": 0.697}, "added_resistance_fOhm_m2": {"r²SCAN": 0.152, "PBEsol": 0.15, "LAK": 0.152}, "added_as_percent_of_the_clean": {"r²SCAN": 23, "PBEsol": 24, "LAK": 22}, "agreement": "All 3 methods with a value have it raise the resistance, by 22% to 24%.", "in_r²SCAN": {"guest's_neighbours_within_1.25_times_its_shortest_bonds_A": {"Ru": [2.36, 2.69, 2.69, 2.97, 3.08, 3.08], "Al": [2.62, 2.77, 2.77, 2.77, 2.8, 2.8, 2.89]}, "widening_over_the_clean_boundary_A": 0.02, "grains'_slide_from_the_start_A": 0.1, "largest_change_in_a_distance_under_3.5_A_from_the_start_A": 0.03, "guest's_Bader_charge_e": -0.03}, "notes_on_the_results": {"doubts": ["In r²SCAN and PBEsol and LAK this cell or the clean one lacks the second, refined self-consistent run, so their difference is less sure."]}}, {"guests_per_nm2": 2.29, "guests'_spacing_along_their_rows_and_between_those_A": [6.7, 6.5], "doubts": ["Some of these results are doubtful; see the notes after them."], "results": {"r²SCAN": {"specific_resistance_fOhm_m2": 0.977, "conductance_per_fOhm_m2": 0.5853, "perfect_crystal's_ballistic_conductance_per_fOhm_m2": 1.37, "percent_of_channels_reflected": 57.2, "program's_estimate_of_the_k_sum's_error_in_the_conductance_percent": 0.8}, "PBEsol": {"specific_resistance_fOhm_m2": 0.944, "conductance_per_fOhm_m2": 0.5971, "perfect_crystal's_ballistic_conductance_per_fOhm_m2": 1.37, "percent_of_channels_reflected": 56.3, "program's_estimate_of_the_k_sum's_error_in_the_conductance_percent": 0.7}, "LAK": {"specific_resistance_fOhm_m2": 1.02, "conductance_per_fOhm_m2": 0.5718, "perfect_crystal's_ballistic_conductance_per_fOhm_m2": 1.37, "percent_of_channels_reflected": 58.1, "program's_estimate_of_the_k_sum's_error_in_the_conductance_percent": 0.7}}, "clean_boundary's_specific_resistance_fOhm_m2": {"r²SCAN": 0.655, "PBEsol": 0.622, "LAK": 0.697}, "added_resistance_fOhm_m2": {"r²SCAN": 0.322, "PBEsol": 0.321, "LAK": 0.319}, "added_as_percent_of_the_clean": {"r²SCAN": 49, "PBEsol": 52, "LAK": 46}, "agreement": "All 3 methods with a value have it raise the resistance, by 46% to 52%.", "in_r²SCAN": {"guest's_neighbours_within_1.25_times_its_shortest_bonds_A": {"Ru": [2.35, 2.67, 2.67, 3.05, 3.05, 3.05], "Al": [2.62, 2.77, 2.78, 2.78, 2.8, 2.8, 2.89]}, "widening_over_the_clean_boundary_A": 0.04, "grains'_slide_from_the_start_A": 0.25, "largest_change_in_a_distance_under_3.5_A_from_the_start_A": 0.22, "guest's_Bader_charge_e": -0.01}, "notes_on_the_results": {"doubts": ["In r²SCAN and PBEsol and LAK this cell or the clean one lacks the second, refined self-consistent run, so their difference is less sure."]}}, {"guests_per_nm2": 4.59, "guests'_spacing_along_their_rows_and_between_those_A": [4.2, 5.2], "doubts": ["Some of these results are doubtful; see the notes after them."], "results": {"r²SCAN": {"specific_resistance_fOhm_m2": 1.41, "conductance_per_fOhm_m2": 0.4663, "perfect_crystal's_ballistic_conductance_per_fOhm_m2": 1.37, "percent_of_channels_reflected": 65.9, "program's_estimate_of_the_k_sum's_error_in_the_conductance_percent": 0.7}, "PBEsol": {"specific_resistance_fOhm_m2": 1.33, "conductance_per_fOhm_m2": 0.4862, "perfect_crystal's_ballistic_conductance_per_fOhm_m2": 1.37, "percent_of_channels_reflected": 64.5, "program's_estimate_of_the_k_sum's_error_in_the_conductance_percent": 0.8}, "LAK": {"specific_resistance_fOhm_m2": 1.5, "conductance_per_fOhm_m2": 0.448, "perfect_crystal's_ballistic_conductance_per_fOhm_m2": 1.36, "percent_of_channels_reflected": 67.2, "program's_estimate_of_the_k_sum's_error_in_the_conductance_percent": 0.7}}, "clean_boundary's_specific_resistance_fOhm_m2": {"r²SCAN": 0.655, "PBEsol": 0.622, "LAK": 0.697}, "added_resistance_fOhm_m2": {"r²SCAN": 0.758, "PBEsol": 0.704, "LAK": 0.802}, "added_as_percent_of_the_clean": {"r²SCAN": 116, "PBEsol": 113, "LAK": 115}, "agreement": "All 3 methods with a value have it raise the resistance, by 113% to 116%.", "in_r²SCAN": {"guest's_neighbours_within_1.25_times_its_shortest_bonds_A": {"Ru": [2.4, 2.59, 2.59, 3.1, 3.1], "Al": [2.58, 2.63, 2.78, 2.78, 2.82, 2.82, 2.9]}, "widening_over_the_clean_boundary_A": 0.09, "grains'_slide_from_the_start_A": 0.43, "largest_change_in_a_distance_under_3.5_A_from_the_start_A": 0.23, "guest's_Bader_charge_e": -0.2}, "notes_on_the_results": {"doubts": ["From its start at the searched site the grains slid by 0.4 Å, and neighbours' distances changed by up to 0.2 Å. So the boundary has changed its form, and the added resistance includes that.", "In r²SCAN and PBEsol and LAK this cell or the clean one lacks the second, refined self-consistent run, so their difference is less sure."]}}], "the_boundary": {"about": "In r²SCAN, for the clean boundary in the periodic bicrystal. A bond joins unlike atoms within 3.23 Å. An atom is disturbed if its neighbours lie, as a root mean square, over a tenth of the shortest bond from their places in either grain.", "lattice_constants_A": [2.983, 2.983, 2.983], "energy_J_m2": 0.633, "excess_volume_A3_per_A2": 0.14, "repeat's_area_A2": 21.8, "the_boundary's_plane_is": "a mirror", "disturbed_atoms_per_nm2": 27.5, "net_bonds_missing_per_nm2": 9.2, "shortest_distances_A": {"bicrystal": {"Al–Al": 2.72, "Al–Ru": 2.53, "Ru–Ru": 2.51}, "bulk": {"Al–Al": 2.98, "Al–Ru": 2.58, "Ru–Ru": 2.98}}}, "structure_at_4.59_guests_per_nm2": {"guest's_place_among_the_atoms_between_counted_from_0": 13, "repeat_in_the_plane_A": [[4.2186, 0.0, 0.0], [0.0, 5.1668, 0.0]], "lower_crystal": {"fills_the_heights_below_A": 4.332, "vectors_A": [[4.2186, 0.0, 0.0], [0.0, 5.1668, 0.0], [-2.1093, 1.7223, 1.2178]], "atoms_A": [["Ru", 3.164, 3.446, 3.723], ["Al", 3.164, 4.307, 6.159]]}, "atoms_between_A": [["Al", 1.055, 2.578, 4.941], ["Ru", 1.055, -0.003, 4.937], ["Al", 3.164, 4.304, 6.163], ["Ru", 3.164, 1.719, 6.159], ["Al", 1.055, 0.849, 7.376], ["Ru", 1.055, 3.428, 7.378], ["Ru", 3.164, -0.006, 8.598], ["Al", 3.164, 2.596, 8.605], ["Al", 1.055, 4.315, 9.798], ["Ru", 1.055, 1.73, 9.837], ["Al", 3.164, 0.924, 10.893], ["Ru", 3.164, 3.51, 11.142], ["Al", 1.055, 2.7, 12.164], ["Mo", 1.055, 0.144, 12.522], ["Ru", 3.164, 1.302, 13.472], ["Al", 3.164, 3.838, 13.683], ["Ru", 1.055, 4.762, 14.86], ["Al", 1.055, 2.158, 14.972], ["Ru", 3.164, 3.053, 16.04], ["Al", 3.164, 0.476, 16.128], ["Ru", 1.055, 1.276, 17.323], ["Al", 1.055, 3.85, 17.375], ["Al", 3.164, 2.152, 18.529], ["Ru", 3.164, 4.727, 18.539], ["Al", 1.055, 0.413, 19.762], ["Ru", 1.055, 2.991, 19.782], ["Al", 3.164, 3.879, 20.978], ["Ru", 3.164, 1.293, 20.983], ["Al", 1.055, 2.149, 22.21], ["Ru", 1.055, 4.737, 22.203]], "upper_crystal": {"fills_the_heights_above_A": 22.811, "vectors_A": [[-4.2186, 0.0, 0.0], [0.0, -5.1668, 0.0], [2.1093, -1.7223, 1.2178]], "atoms_A": [["Ru", 3.164, 4.741, 18.549], ["Al", 3.164, 3.879, 20.984]]}}, "run_times": ["r²SCAN relaxation between two leads, in our DFT code (54 atoms): 11 s on one H200.", "r²SCAN relaxation of a bicrystal and its third vector, in our DFT code, 2 runs (88 to 176 atoms): 70 to 139 s each on 32 vCPUs (AMD EPYC).", "r²SCAN relaxation of a bicrystal and its third vector, in our DFT code, 2 runs (88 to 176 atoms): 8 to 10 s each on one H200.", "r²SCAN relaxation between two leads, in our DFT code, 3 runs (54 to 216 atoms): 94 to 190 s each on 32 vCPUs (AMD EPYC, AMD EPYC 9755, Intel Xeon).", "r²SCAN transmission in our DFT code, 3 runs (78 to 312 atoms): 56 to 144 s each on one H100.", "PBEsol transmission in our DFT code, 3 runs (78 to 312 atoms): 57 to 165 s each on one H100.", "LAK transmission in our DFT code, 2 runs (78 to 312 atoms): 54 to 208 s each on one H100.", "r²SCAN transmission in our DFT code (78 atoms): 172 s on 32 vCPUs (AMD EPYC).", "PBEsol transmission in our DFT code (78 atoms): 388 s on 32 vCPUs (Intel Xeon).", "LAK transmission in our DFT code, 2 runs (78 to 156 atoms): 343 to 3,433 s each on 32 vCPUs (AMD EPYC 9755, Intel Xeon).", "r²SCAN relaxation of a bicrystal and its third vector, in our DFT code, 2 runs (44 atoms): 29 to 56 s each on 16 vCPUs (AMD EPYC)."]}